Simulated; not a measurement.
{"film": "amorphous In–Ga–Zn oxide (In:Ga:Zn = 1:3:2)", "defect": "an oxygen vacancy", "method": "Plane-wave PAW DFT in VASP 6.6.1, with the potentials In_d, Ga_d_GW, Zn, O and H, at 450 eV, in a periodic amorphous cell of about 72 metal atoms, made self-consistent at the one k-point (¼, ¼, ¼). Each run begins with a rough one in PBEsol, which in a charged cell gives a BRMIX warning, as it starts from neutral atoms. Every run is a single point at a structure that r²SCAN relaxed in our DFT code, in a cell that a learned potential had quenched. A defect's structure is a minimum from a search about one site. It needn't be the lowest there, nor its charge the stable one. The cell has one defect for about 100 O, and a uniform background cancels any charge. Its O are matched to the perfect film's by the least movement, which also names any vacant site, and a distance from the defect is from the nearest of that site and its H. The O K edge is the absorption of X-rays by one O's 1s electron, in the dipole approximation, as the mean of three polarisations. The cell is made self-consistent, without spin, with a whole 1s electron or half of one taken from that O and from the cell, in the meta-GGA r²SCAN or LAK. With that density held, the empty levels are found at four special k-points. A line's energy is its level, plus the cost in total energy of the whole hole in the same functional, plus one constant for each method, which puts crystalline ZnO's highest peak at 537.6 eV, the median of seven published spectra, which span 1.1 eV. Lines are Gaussians, 1 eV wide at half height, and there are no vibrations or excitations of a second electron. Everything is for 528 to 548 eV. The edge is where the cross-section first reaches 0.25 Mb, the mean energy is weighted by it, and a peak is a maximum that stands out by 3% of the highest. An initial-state shift is the depth of r²SCAN's 1s level with no hole, less the mean in the perfect cell. For that, the levels of the half of the atoms that lie furthest from the defect are aligned with the perfect cell's. The O is the hydroxyl's, or at a vacancy the one within 4 Å whose level the vacancy changes most, up or down. It's compared with the O at the same site of the perfect film. A film's spectrum would be the mean over all its O. The initial-state shifts aren't corrected for the charged defect's periodic images or background. In, Ga and Zn count as bonded to O within 2.65, 2.35 and 2.5 Å, and to H within 2.45, 2.2 and 2.25, and H to O within 1.3.", "film's_making": "The film is modelled by 8 cubic, periodic and stoichiometric cells of 168 atoms, with no surface and no hydrogen of their own. A learned potential cooled each from a melt, at 10 K/ps from 1,900 to 700 K, at no pressure. r²SCAN relaxed the cells to zero pressure, though a cube keeps a shear stress of about 1 GPa, and aged them: it put a vacancy (neutral, and +2) or a proton at each O, or a hydride beside each metal atom, relaxed, undid that and relaxed again, and kept any form that was over 0.04 eV lower with no O–O or metal–metal bond. A wider search can still find lower ones. A sputtered or ALD film isn't made so, and its structure may differ.", "known_errors": "At three sites in r²SCAN with a whole hole, a 3×3×3 mesh in place of the four k-points changed the cross-section by 1% on average, and moved the edge and peaks by at most 0.1 eV, though a faint peak can come or go. No larger cell was tried, and no second code has repeated a spectrum.", "lab_check": "Six measured peaks of crystalline β-Ga₂O₃, In₂O₃ and Mg(OH)₂ were compared with our nearest ones. On the scale that we had fixed beforehand, from the highest peaks of ZnO and MgO, r²SCAN's with a whole hole were 1.0 eV off on average, or 30% of the peaks' spacing, which misses our bar of 15%. That matched different peaks of MgO, so after seeing the spectra we set the scale here on ZnO alone. On it the miss is 0.5 eV (15%) with a whole hole in either functional, which is no fresh test. Half a hole does as well on the oxides, but gives no separate first peak in the hydroxide. The heights weren't checked, and we found no measured spectrum of a film like these or of a defect.", "series": "O K edges: oxygen vacancies in amorphous In–Ga–Zn oxide (In:Ga:Zn = 1:3:2)", "cell": {"name": "cell 2, site 167", "atoms_with_no_defect": "In12 Ga36 Zn24 O96", "side_Å": 12.81, "film's_density_g/cm³": 5.48}, "charge": "+2", "metals_about_the_vacant_site_in_the_perfect_film": "InGaZn", "atoms_within_4_Å_of_the_defect_or_described_below,_by_their_numbers_in_this_cell,_xyz_in_Å": "the vacant site: 0.00 0.00 0.00; In 4: 1.20 1.61 0.98; O 152: -1.21 1.96 0.81; Ga 40: -2.42 0.71 0.13; O 132: 0.57 0.36 2.46; Zn 52: 0.54 -1.57 2.07; O 96: 1.38 -2.28 0.42; O 101: -2.32 0.63 -1.71; Zn 64: 2.04 -1.81 -1.30; O 162: -2.88 -1.09 0.31; O 145: 2.57 1.76 -0.54; O 110: -0.34 2.91 -1.77; O 148: 0.64 -2.20 -2.67; O 137: -1.23 -2.57 2.19; Ga 44: -1.99 2.33 -2.27; Ga 33: -2.80 -1.68 2.08; O 111: 0.87 3.71 0.73; Ga 18: -0.84 3.79 -0.15; O 86: -1.08 -3.72 -0.69; O 158: 3.73 -0.79 -1.09", "about_this_form": ["The perfect film here is a lower form of the cell, to which the search for this defect led.", "The film doesn't go back once this defect is undone, so its changes include a lasting rearrangement."], "O": "atom 158", "is": "the most changed O within 4 Å", "neighbours_(and_how_many_O_each_metal_has)": "Ga at 1.87 Å (5 O), Ga at 1.90 Å (4 O), Zn at 1.98 Å (4 O)", "from_the_defect_Å": 3.96, "in_the_perfect_film": "Ga at 1.84 Å (5 O), Ga at 1.85 Å (4 O), In at 2.21 Å (5 O)", "moved_from_there_Å": 0.39, "initial-state_shift_in_r²SCAN_eV": 0.3, "of_which_the_change_from_the_perfect_film_eV": 0.68, "absorption_in_the_perfect_film": {"cross-section_in_Mb_at_every_0.5_eV_from_528_eV": {"r²SCAN, whole hole": "0.00 0.00 0.00 0.00 0.00 0.00 0.03 0.13 0.26 0.33 0.45 0.63 0.78 0.86 0.98 1.00 0.83 0.76 0.86 0.89 0.85 0.77 0.66 0.59 0.57 0.59 0.61 0.57 0.49 0.40 0.34 0.30 0.30 0.35 0.37 0.38 0.42 0.44 0.41 0.38 0.37", "r²SCAN, half a hole": "0.00 0.00 0.00 0.00 0.01 0.03 0.09 0.18 0.23 0.28 0.37 0.50 0.61 0.74 0.91 1.00 0.92 0.94 0.99 1.01 1.01 0.95 0.87 0.77 0.74 0.79 0.83 0.78 0.65 0.52 0.42 0.38 0.41 0.42 0.41 0.45 0.51 0.49 0.45 0.44 0.43", "LAK, whole hole": "0.00 0.00 0.00 0.00 0.00 0.01 0.04 0.14 0.26 0.33 0.46 0.62 0.76 0.86 1.00 0.99 0.82 0.76 0.83 0.82 0.79 0.73 0.63 0.56 0.54 0.58 0.59 0.55 0.47 0.39 0.33 0.30 0.31 0.35 0.37 0.39 0.41 0.42 0.39 0.36 0.36"}, "peaks_in_eV_(and_Mb)": {"r²SCAN, whole hole": "535.3 (1.02), 537.3 (0.89), 540.9 (0.61), 546.5 (0.44)", "r²SCAN, half a hole": "535.4 (1.00), 537.8 (1.01), 541.0 (0.83), 546.1 (0.51)", "LAK, whole hole": "535.2 (1.03), 537.1 (0.84), 540.8 (0.60), 546.4 (0.42)"}, "edge_eV": {"r²SCAN, whole hole": 531.96, "r²SCAN, half a hole": 532.23, "LAK, whole hole": 531.94}, "mean_energy_eV": {"r²SCAN, whole hole": 538.86, "r²SCAN, half a hole": 539.23, "LAK, whole hole": 538.83}}, "absorption_with_the_defect": {"cross-section_in_Mb_at_every_0.5_eV_from_528_eV": {"r²SCAN, whole hole": "0.00 0.00 0.00 0.00 0.00 0.00 0.00 0.03 0.12 0.28 0.48 0.79 1.17 1.33 1.13 0.90 0.79 0.75 0.77 0.68 0.57 0.57 0.57 0.56 0.54 0.50 0.52 0.60 0.61 0.55 0.53 0.48 0.40 0.38 0.39 0.41 0.40 0.36 0.36 0.35 0.35", "r²SCAN, half a hole": "0.00 0.00 0.00 0.00 0.00 0.01 0.03 0.10 0.19 0.26 0.37 0.57 0.85 1.09 1.24 1.17 1.04 1.08 0.99 0.78 0.71 0.69 0.64 0.68 0.67 0.62 0.68 0.72 0.70 0.69 0.69 0.62 0.53 0.49 0.49 0.49 0.44 0.42 0.40 0.40 0.43", "LAK, whole hole": "0.00 0.00 0.00 0.00 0.00 0.00 0.01 0.04 0.16 0.32 0.52 0.80 1.15 1.27 1.08 0.86 0.78 0.75 0.72 0.60 0.53 0.54 0.53 0.54 0.53 0.49 0.51 0.58 0.58 0.52 0.51 0.47 0.41 0.39 0.38 0.40 0.38 0.35 0.35 0.35 0.35"}, "peaks_in_eV_(and_Mb)": {"r²SCAN, whole hole": "534.4 (1.33), 541.7 (0.62)", "r²SCAN, half a hole": "535.1 (1.24), 536.6 (1.08), 539.7 (0.69), 541.5 (0.72)", "LAK, whole hole": "534.4 (1.28), 541.7 (0.60)"}, "edge_eV": {"r²SCAN, whole hole": 532.41, "r²SCAN, half a hole": 532.45, "LAK, whole hole": 532.28}, "mean_energy_eV": {"r²SCAN, whole hole": 538.84, "r²SCAN, half a hole": 539.18, "LAK, whole hole": 538.8}}, "change_from_the_perfect_film_eV": {"edge": {"r²SCAN, whole hole": 0.45, "r²SCAN, half a hole": 0.22, "LAK, whole hole": 0.35}, "mean energy": {"r²SCAN, whole hole": -0.02, "r²SCAN, half a hole": -0.05, "LAK, whole hole": -0.03}}, "run_times": ["r²SCAN ground state, with core levels and field gradients, in VASP, 2 runs (167 to 168 atoms): 567 to 677 s each on 16 vCPUs (Intel Xeon).", "r²SCAN single point with a core hole, and its absorption at that density, in VASP, 2 runs (167 to 168 atoms): 2,008 to 2,141 s each on 16 vCPUs (AMD EPYC, Intel Xeon).", "r²SCAN single point with half a core hole, and its absorption at that density, in VASP, 2 runs (167 to 168 atoms): 1,848 to 2,071 s each on 16 vCPUs (Intel Xeon).", "LAK single point with a core hole, and its absorption at that density, in VASP, 2 runs (167 to 168 atoms): 2,295 to 2,881 s each on 16 vCPUs (AMD EPYC).", "LAK ground state, with core levels and field gradients, in VASP, 2 runs (167 to 168 atoms): 563 to 755 s each on 16 vCPUs (Intel Xeon)."]}